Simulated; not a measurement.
{"formula": "WMo3Se8", "space_group": "P-6m2", "property": "core-level binding energy in X-ray photoemission", "of": {"line": "Mo 3d5/2"}, "method": {"name": "HSE06 without the valence electrons' spin–orbit coupling, with a core electron taken out of one atom in a supercell of 108 atoms, and the valence electrons relaxed (ΔSCF)", "program": "dft", "known_error": "In our tests without moments, this calculation in HSE06 put 15 measured lines of elements past Ti too low by 0.4 to 2.8 eV, so only differences between one element's crystals should be set against measurements."}, "notes": ["The hole leaves the supercell charged. The DFT code adds -0.05 eV for its periodic images, with the electrons' permittivity of 6.6 to 15.6 that it gives in r²SCAN.", "Counted from the valence band's top, an energy tells as much of that top as of the atom's charge, and a spectrum that is counted from the Fermi level would lie higher.", "The sites of Mo are numbered as the structure lists them, and a value without a site is the mean over its atoms.", "The energies are the calculation's own, with no measured line to set their scale. In the supercell, the DFT code's search for a lower state of the electrons was off. Satellites, vibrations and surfaces are left out."], "caution": "The crystal's structure or ground state is in some doubt; see the notes after the results.", "values": {"binding_energy_from_the_valence_band_top_eV": 227.0, "binding_energy_from_the_valence_band_top_by_site_eV": {"Mo1": 227.0, "Mo2": 226.99}, "counted_from": "the valence band's top"}, "structure": {"cell": {"a": 3.304, "c": 26.215}, "sites": [["W", "1a", 0, 0, 0], ["Mo", "1b", 0, 0, 0.5], ["Mo", "2h", "1/3", "2/3", 0.2502], ["Se", "2g", 0, 0, 0.187], ["Se", "2g", 0, 0, 0.3135], ["Se", "2h", "1/3", "2/3", 0.0635], ["Se", "2h", "1/3", "2/3", 0.4368]], "relaxed_in": "r²SCAN+rVV10", "starting_structure": "an ordered model of a disordered alloy, made by putting other elements into a structure from the Materials Project or the Crystallography Open Database and relaxing it with the learned potential PET-OMat"}, "ground_state": {"method": "r²SCAN+rVV10", "program": "dft", "energy_above_hull_meV_per_atom": 0, "magnetic_order": "none"}, "notes_on_the_results": {"notes": ["The same calculation in plain r²SCAN gives a mean of 228.67 eV. Part of that difference is the core's own, and alike in all of the element's crystals.", "The remaining notes are on the crystal's structure and ground state.", "At its size, the gap in r²SCAN+rVV10 is typically 20 to 40% too narrow, by our tests, and can be under half the real one."]}, "run_times": {"this_property": ["HSE06 single point (12 atoms, 81 k-points): 38 s on 16 vCPUs (AMD EPYC).", "r²SCAN DFPT permittivity and Born charges with their ground state (12 atoms, 242 k-points, further k-points of its own for the field's response): 47 s on 16 vCPUs (AMD EPYC).", "pydefect, image-charge correction: 2 s on 4 vCPUs (AMD EPYC).", "HSE06 ΔSCF core-level binding energy from a ground state and a spin-polarised core-hole run, 2 runs (108 atoms, 9 k-points): 6.5 to 9.2 h each on 32 vCPUs (Intel Xeon).", "r²SCAN+rVV10 single point (12 atoms, 81 k-points): 13 s on 4 vCPUs (AMD EPYC).", "r²SCAN single point (12 atoms, 81 k-points): 9 s on 4 vCPUs (AMD EPYC).", "r²SCAN ΔSCF core-level binding energy from a ground state and a spin-polarised core-hole run, 2 runs (108 atoms, 9 k-points): 15 to 21 min each on 16 vCPUs (AMD EPYC).", "Together these used 513 vCPU-hours."]}}